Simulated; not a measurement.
{"formula": "KLiCrCl6", "space_group": "C2", "property": "magnetic ordering temperature, exchange couplings and magnons", "method": {"name": "r²SCAN+U+rVV10 (U = 1 eV on Cr) fit to collinear orders' energies, with a classical Monte Carlo", "program": "The DFT code and UppASD 6.0.2", "known_error": "On oxides and fluorides with a U it was mostly too low, and came within a quarter of the measured ordering temperature for 7 of 9 in our first test but only 1 of 11 in a second, where it gave 0.1 to 2 times the measured one, and it was far too high for a ferromagnetic iodide."}, "notes": ["These values belong to the calculated collinear order, which may well not be the real one, and another order would have others.", "The couplings are from the energies of collinear orders, with the relaxed crystal held. 20 runs were made, in cells of up to 36 atoms. The k-meshes have 24 to 60 points.", "The Curie–Weiss temperature is much rougher than an ordering temperature, and can have the wrong sign where couplings compete.", "A coupling's neighbours are the number of such pairs that an atom of its first site has, on average.", "With the same couplings, quantum spins S would have mean-field and Curie–Weiss temperatures (S + 1)/S times as large as these classical ones.", "With a U the couplings and magnons may still be too strong. Classical spins order too low, which can hide that in the temperature.", "The remaining notes are on the crystal's structure and ground state.", "In our tests on five chlorides and bromides, the gap in r²SCAN with a U was up to 1.5 eV too narrow.", "r²SCAN+U+rVV10 can choose the wrong magnetic order, or give one to a crystal that really has none.", "With a U, an order of the d orbitals can distort a crystal far more than it really does."], "caution": "The crystal's structure or ground state is in some doubt; see the notes after the results.", "values": {"curie_temperature_K": 42, "mean_field_temperature_K": 70, "curie_weiss_temperature_K": 70, "model_keeps_the_order": true, "magnon_bandwidth_meV": 30, "spin_wave_stiffness_meV_Å2": 61, "exchange_stiffness_pJ_per_m": 0.21, "mean_spins_with_what_they_induce_μB": {"Cr": 2.0}, "chief_couplings": [{"pair": "Cr–Cr", "distance_Å": 6.21, "neighbours": 4, "J_meV": 3.73}, {"pair": "Cr–Cr", "distance_Å": 6.3, "neighbours": 2, "J_meV": 1.48}, {"pair": "Cr–Cr", "distance_Å": 9.19, "neighbours": 4, "J_meV": 0.09}]}, "structure": {"cell": {"a": 6.303, "b": 10.709, "c": 6.766, "beta": 90.03}, "sites": [["K", "2a", 0, 0, 0], ["Li", "2b", 0, 0.6705, 0.5], ["Cr", "2b", 0, 0.335, 0.5], ["Cl", "4c", 0.1373, 0.4897, 0.6954], ["Cl", "4c", 0.1715, 0.1873, 0.6978], ["Cl", "4c", 0.21, 0.8186, 0.7034]], "relaxed_in": "r²SCAN+U+rVV10 (U = 1 eV on Cr)", "starting_structure": "a calculated one from the Alexandria database"}, "ground_state": {"method": "r²SCAN+U+rVV10", "program": "dft", "energy_above_hull_meV_per_atom": 116, "magnetic_order": "ferromagnetic", "kind_of_order_is_decided_in_this_method": false}, "notes_on_the_results": {"notes": ["They are fitted to E = −Σ J e·e over pairs of unit vectors, so a positive J favours parallel spins. There are 7 couplings, out to 9.2 Å, which take in those of longer bonds. Of the couplings, 4 are too small to tell from none, and taken as none. The fit misses the energies by 0.15 meV per spin, where those energies span 16 meV per spin.", "All of one atom's couplings add up to: Cr +18.2 meV.", "In the model this order is stable against every small turn, so no spiral, canting or other order lies lower.", "The magnons are from linear spin-wave theory without anisotropy. Their stiffness is the geometric mean of three principal values that run from 7.7 to 220 meV Å².", "The remaining notes are on the crystal's structure and ground state.", "The crystal's relaxation began in space group P312 with 9 atoms in the primitive cell, and didn't keep that symmetry.", "The magnetic order is undecided, since the lowest states are too close to rank with confidence."]}, "run_times": {"this_property": ["r²SCAN+U+rVV10 single point, 20 runs (spin-polarised): from 13 s (18 atoms, 48 k-points) to 91 s (36 atoms, 24 k-points) on 16 vCPUs (Intel Xeon), summing to 16 min.", "UppASD, classical Heisenberg Monte Carlo temperature scan with the model's ground state and spin waves (1 spin and 5 couplings per cell, supercells of some thousands of spins): 19 s on 16 vCPUs (AMD EPYC).", "Together these used 4.2 vCPU-hours."]}}